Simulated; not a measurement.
{"subject": "A step of wet etching: the Ga–As bond of GaCl₂(H₂O)–AsH₂, attacked in water by OH⁻, with 3 further water molecules", "context": "The cluster is a free molecule that stands for one site of GaAs, with no lattice to hold it. A metal starts with at most four neighbours here, fewer than it has in many solids, and so may react far more easily than its film. Its levels include its uptake of water, which is taken to be fast, so they aren't like for like with a nonmetal's. It can take up only the case's own few waters, which it shares with any second metal, so it may still have too few. The etchant is met in TMAH, KOH and ammonia baths. Clusters and etchants are crossed systematically, so this needn't be a workable etch, and one step's rate isn't a film's etch rate.", "cluster_smiles": "[OH2]->[Ga:1]([Cl])([Cl])[AsH2:2]", "etchant_smiles": "[OH-:3]", "numbered_atoms": "1 is the centre, 2 leaves it, and 3 or an atom like it attacks. Protons on N, O, S and halogens are free to move, so the names are of the starting forms.", "total_charge": -1, "method": {"search": "A learned potential (OrbMol-v2), with a correction for the solvent that we fitted to DFT, searched at random for the complexes, intermediates and saddles, with protons passing directly or by way of the other molecules. It kept only paths on which the named etchant breaks the named bond, though a water may bind the centre too, and which leave the cluster's other bonds whole. So an attack by another of the molecules, on another bond or on a capping group may be faster. Most of that search ran on a quicker network that we taught to copy the potential, which then refined the lowest. A second search tried more of the waters on each metal, and other ways of sharing them and their protons, at the minima and saddles of the likelier paths, and a third did so again at those that then seemed to decide the barrier. DFT converged those that seemed clearly lower, and ωB97M-V chose among them. B3LYP-D4 binds each of a metal's ligands about 10 kJ/mol more weakly than ωB97M-V. That, and its liking for H₃O⁺, were then allowed for in choosing those forms, the paths and the side wells. All structures are closed shells, so no path by way of radicals, or of the solid's own electrons and holes, was searched.", "structures_and_vibrations": "B3LYP-D4 in PySCF, in a C-PCM continuum of water with SMD's radii (but at least 2 Å for metals), then converged the lowest candidates, followed each saddle downhill to both its ends by relaxations in short steps, and gave the vibrations, by differences of its forces. Its basis is def2-SVP on H to F, and def2-TZVP on heavier atoms without the main groups' f functions, with diffuse functions on N, chalcogens and halogens. Every structure, vibration and energy here is from DFT or beyond. ", "energies": "Final energies are single points by PySCF, in the def2-TZVPD basis with density fitting, in SMD's continuum of water at 25 °C, with SMD18's radii for Br and I and at least 2 Å for each metal. Elements past Kr have def2's scalar-relativistic core potentials, and there is no other relativity, no spin–orbit coupling and no counterpoise correction. The second continuum is C-PCM, with 1.2 times the van der Waals radii (1.32 Å for H, and at least 2.4 Å for metals) and no surface tensions. The values in a vacuum are on the same structures. There most ions with two or more negative charges don't bind their last electrons, which only the basis holds in. CCSD(T) is a composite estimate of its basis limit in a vacuum, with ωB97M-V's solvation energy added: Hartree–Fock in quadruple zeta, MP2's correlation extrapolated from triple and quadruple zeta (both by PySCF), and Psi4's DLPNO-CCSD(T) less its local MP2 in triple zeta, with its normal cut-offs, but for a tight one on pairs and looser ones on triples. The bases are jun-cc-pV(n+d)Z for H, B to F and Al to Cl, cc-pwCVnZ for the d block, and aug-cc-pwCVnZ less its highest diffuse shell for the heavier p block, with core potentials from Cu on. The d block's outer cores and the heavier p block's d shells are correlated, and other cores are frozen. On 14 small reactions of ours, the local approximation was 0.014 eV (0.6% of their mean size) from canonical CCSD(T) on average, and at most 0.04 eV (3%), and bound every complex a little too weakly.", "charges_and_bond_orders": "Charges, Wiberg's bond orders (both in intrinsic atomic orbitals) and frontier levels are ωB97M-V's in SMD. Atoms are numbered by their lines in that point's own structure, and angles are in degrees.", "free_energies": "A free energy adds to each method's energy the zero-point and thermal terms of a rigid rotor and harmonic oscillator, with Grimme's free-rotor entropy for soft modes, at 1 mol/L. Each state is the lowest arrangement that was found for it, with no symmetry number or entropy of conformers, so values are for one bond. Changes of conformer and of hydrogen bonds, the moves of protons away from an intermediate's centre or within the reactants' and products' complexes, and a metal's uptake of water are all taken to be fast.", "barriers_and_rates": "The barrier is the largest rise in free energy along the path, from the separate reactants, their complex, or any intermediate that is reached before that rise's top. B3LYP-D4, with estimated thermal terms, judges which minima off the path are so reached. But where such a minimum seemed deep enough to raise the barrier, and its way in lay within about 30 kJ/mol of that top, ωB97M-V at 25 °C settles it for all methods. Every method's barrier is along the path that is lowest by ωB97M-V, which needn't be its own lowest. Rates are Eyring's, with no tunnelling or recrossing. The continuum is that of pure water at 25 °C at every temperature, which is a rough stand-in for a hot or concentrated bath, and its own entropy is counted in the energy. Bringing molecules together costs a gas's entropy here, so a barrier from the separate reactants probably grows too fast with temperature, by roughly 15 kJ/mol in 100 K, and these rates give no reliable activation energy."}, "known_errors": "These calculations missed their check against measurements, in every method. On 31 measured rates of molecules in water, ωB97M-V's barriers are 13 kJ/mol (17%) off on average, which is over a hundredfold in rate. It orders 49 of 53 clearly different pairs of molecules' rates rightly, but its differences are about as far off as the measured ones are large. Against 19 etch rates of Si, Ge and their compounds, each taken as one site's barrier, it's 27 kJ/mol (30%) off, and orders only 16 of 21 clear pairs rightly, so it doesn't predict selectivities. Its 22 activation energies are 30 kJ/mol (51%) too low on average. No molecule tested an oxidation, fluoride's attack on Si, or any bond of Si or Ge but Si–O, and nothing tested HfO₂, ZrO₂, a low-k film or any III–V compound but AlN. For metals, ωB97M-V's barriers are 15 kJ/mol (29%) too low on average for eight exchanges on dissolved Al and Ga. Against nine etch rates of metals' oxides they are 44 (54%) too low, and order only 8 of 14 clear pairs rightly. Water's own path also runs in such a bath, so a barrier above water's doesn't mean that this etchant slows the step. In our own tests, three new searches in place of the one, with an earlier and less thorough way of following them up, moved 102 barriers by 4 kJ/mol (6%) on average, 13 of them by over 10, and by at most 26. Converging and vibrating the structures again in a triple-zeta basis on every atom moved 21 smaller cases' barriers by 1.2 kJ/mol (1.4%) on average, and by at most 4. The forces leave out the grid's response. Adding it, on a finer grid, moved 34 structures' free energies by 0.3 kJ/mol on average (0.4% of a typical barrier), and by at most 3.", "separate_reactants": {"about": "The zero of every level is the cluster alone at 1 mol/L, and the etchant together with its waters at 1 mol/L, each in the continuum. Its metal has taken up no more water there, so the other levels include any that it then binds.", "cluster": {"centre": "Ga2", "centre's_charge": 0.76, "centre's_neighbours": [{"atoms": "Ga2–As5", "group": "AsH₂, which leaves", "length_ang": 2.421, "bond_order": 0.99, "charge": -0.07}, {"atoms": "Ga2–O1", "group": "OH₂", "length_ang": 2.053, "bond_order": 0.36, "charge": -0.67, "hydrogen_bonds_accepted": 0, "angle_from_the_leaving_atom": 109}, {"atoms": "Ga2–Cl3", "group": "Cl", "length_ang": 2.235, "bond_order": 0.81, "charge": -0.44, "hydrogen_bonds_accepted": 0, "angle_from_the_leaving_atom": 119}, {"atoms": "Ga2–Cl4", "group": "Cl", "length_ang": 2.241, "bond_order": 0.8, "charge": -0.45, "hydrogen_bonds_accepted": 0, "angle_from_the_leaving_atom": 119}], "highest_filled_eV": -9.093, "lowest_empty_eV": 0.438}, "etchant_with_its_waters": {"molecules": "OH⁻ + 3 H₂O", "highest_filled_eV": -9.85}}, "mechanism": "hydrolysis, in which the metal's uptake of water isn't counted as a step of its own", "lowest_path_found": [{"point": "the reactants' complex", "molecules": "AsGaH₃OCl₂⁻ + 4 H₂O", "free_energy_at_25_C_kJ_per_mol": {"ωB97M-V": -61.2, "PBE0-D3(BJ)": -61.3, "r²SCAN-D4": -61.9, "LC-ωPBE-D3(BJ)": -59.9, "ωB97M-V in C-PCM": -78.6}, "energy_without_thermal_terms_by_ωB97M-V_kJ_per_mol": -134.3, "centre": "Ga2", "centre's_charge": 0.75, "centre's_neighbours": [{"atoms": "Ga2–As5", "group": "AsH₂, which leaves", "length_ang": 2.433, "bond_order": 0.94, "charge": -0.13}, {"atoms": "Ga2–Cl3", "group": "Cl", "length_ang": 2.272, "bond_order": 0.76, "charge": -0.47, "hydrogen_bonds_accepted": 0, "angle_from_the_leaving_atom": 118}, {"atoms": "Ga2–Cl4", "group": "Cl", "length_ang": 2.29, "bond_order": 0.72, "charge": -0.47, "hydrogen_bonds_accepted": 1, "angle_from_the_leaving_atom": 113}, {"atoms": "Ga2–O6", "group": "OH", "length_ang": 1.887, "bond_order": 0.58, "charge": -0.86, "hydrogen_bonds_accepted": 2, "angle_from_the_leaving_atom": 111}]}, {"point": "saddle 1", "what": "Between the two ends of its descents, Ga2–O9 forms and Ga2–As5 breaks.", "unstable_mode_per_cm": "132i", "that_mode_mostly_changes": ["Ga2–As5"], "free_energy_at_25_C_kJ_per_mol": {"ωB97M-V": 45.0, "PBE0-D3(BJ)": 45.0, "r²SCAN-D4": 39.6, "LC-ωPBE-D3(BJ)": 48.7, "ωB97M-V in C-PCM": 17.5}, "energy_without_thermal_terms_by_ωB97M-V_kJ_per_mol": -27.2, "centre": "Ga2", "centre's_charge": 0.97, "centre's_neighbours": [{"atoms": "Ga2–As5", "group": "AsH₂, which leaves", "length_ang": 3.252, "bond_order": 0.26, "charge": -0.58}, {"atoms": "Ga2–O1", "group": "OH", "length_ang": 1.854, "bond_order": 0.65, "charge": -0.89, "hydrogen_bonds_accepted": 1, "angle_from_the_leaving_atom": 77}, {"atoms": "Ga2–Cl3", "group": "Cl", "length_ang": 2.268, "bond_order": 0.74, "charge": -0.48, "hydrogen_bonds_accepted": 0, "angle_from_the_leaving_atom": 173}, {"atoms": "Ga2–Cl4", "group": "Cl", "length_ang": 2.226, "bond_order": 0.81, "charge": -0.43, "hydrogen_bonds_accepted": 0, "angle_from_the_leaving_atom": 83}, {"atoms": "Ga2–O9", "group": "OH₂", "length_ang": 1.947, "bond_order": 0.45, "charge": -0.72, "hydrogen_bonds_accepted": 0, "angle_from_the_leaving_atom": 81}]}, {"point": "intermediate 1", "what": "an intermediate with the bond broken, and no new group other than water on the metal", "molecules": "GaH₃O₂Cl₂ + AsH₂⁻ + 3 H₂O", "free_energy_at_25_C_kJ_per_mol": {"ωB97M-V": 26.0, "PBE0-D3(BJ)": 24.7, "r²SCAN-D4": 13.8, "LC-ωPBE-D3(BJ)": 28.0, "ωB97M-V in C-PCM": 5.0}, "energy_without_thermal_terms_by_ωB97M-V_kJ_per_mol": -42.7, "centre": "Ga2", "centre's_charge": 1.06, "centre's_neighbours": [{"atoms": "Ga2–As5", "group": "AsH₂, which leaves", "length_ang": 4.293, "bond_order": 0, "charge": -0.61}, {"atoms": "Ga2–O1", "group": "OH", "length_ang": 1.852, "bond_order": 0.62, "charge": -0.86, "hydrogen_bonds_accepted": 2, "angle_from_the_leaving_atom": 99}, {"atoms": "Ga2–Cl3", "group": "Cl", "length_ang": 2.211, "bond_order": 0.83, "charge": -0.43, "hydrogen_bonds_accepted": 0, "angle_from_the_leaving_atom": 143}, {"atoms": "Ga2–Cl4", "group": "Cl", "length_ang": 2.205, "bond_order": 0.84, "charge": -0.42, "hydrogen_bonds_accepted": 0, "angle_from_the_leaving_atom": 73}, {"atoms": "Ga2–O6", "group": "OH₂", "length_ang": 1.914, "bond_order": 0.49, "charge": -0.73, "hydrogen_bonds_accepted": 0, "angle_from_the_leaving_atom": 43}]}, {"point": "saddle 2", "what": "Between the two ends of its descents, H17 moves from O8 to As5.", "unstable_mode_per_cm": "836i", "that_mode_mostly_changes": ["As5–H17", "O8–H17"], "free_energy_at_25_C_kJ_per_mol": {"ωB97M-V": 21.0, "PBE0-D3(BJ)": 16.0, "r²SCAN-D4": 6.5, "LC-ωPBE-D3(BJ)": 19.0, "ωB97M-V in C-PCM": -4.0}, "energy_without_thermal_terms_by_ωB97M-V_kJ_per_mol": -31.7, "note": "By ωB97M-V, with the thermal terms, it lies under a neighbouring minimum, and so is no barrier from that side.", "centre": "Ga2", "centre's_charge": 1.06, "centre's_neighbours": [{"atoms": "Ga2–As5", "group": "AsH₂, which leaves", "length_ang": 4.199, "bond_order": 0, "charge": -0.49}, {"atoms": "Ga2–O1", "group": "OH", "length_ang": 1.854, "bond_order": 0.61, "charge": -0.85, "hydrogen_bonds_accepted": 2, "angle_from_the_leaving_atom": 88}, {"atoms": "Ga2–Cl3", "group": "Cl", "length_ang": 2.213, "bond_order": 0.82, "charge": -0.43, "hydrogen_bonds_accepted": 0, "angle_from_the_leaving_atom": 80}, {"atoms": "Ga2–Cl4", "group": "Cl", "length_ang": 2.216, "bond_order": 0.82, "charge": -0.43, "hydrogen_bonds_accepted": 0, "angle_from_the_leaving_atom": 150}, {"atoms": "Ga2–O8", "group": "OH₂", "length_ang": 1.889, "bond_order": 0.53, "charge": -0.77, "hydrogen_bonds_accepted": 0, "angle_from_the_leaving_atom": 42}], "other_changing_bonds": [{"atoms": "As5–H17", "length_ang": 1.917, "bond_order": 0.43}, {"atoms": "O8–H17", "length_ang": 1.164, "bond_order": 0.47}], "other_imaginary_modes_counted_as_real_per_cm": ["11i"]}, {"point": "the products' complex", "molecules": "GaH₂O₂Cl₂⁻ + AsH₃ + 3 H₂O", "free_energy_at_25_C_kJ_per_mol": {"ωB97M-V": -59.3, "PBE0-D3(BJ)": -47.5, "r²SCAN-D4": -58.2, "LC-ωPBE-D3(BJ)": -58.5, "ωB97M-V in C-PCM": -75.9}, "energy_without_thermal_terms_by_ωB97M-V_kJ_per_mol": -116.1, "centre": "Ga2", "centre's_charge": 1.04, "centre's_neighbours": [{"atoms": "Ga2–As5", "group": "AsH₃, which leaves", "length_ang": 4.116, "bond_order": 0, "charge": 0.11}, {"atoms": "Ga2–O1", "group": "OH", "length_ang": 1.855, "bond_order": 0.61, "charge": -0.86, "hydrogen_bonds_accepted": 2}, {"atoms": "Ga2–Cl3", "group": "Cl", "length_ang": 2.235, "bond_order": 0.78, "charge": -0.46, "hydrogen_bonds_accepted": 0}, {"atoms": "Ga2–Cl4", "group": "Cl", "length_ang": 2.234, "bond_order": 0.79, "charge": -0.45, "hydrogen_bonds_accepted": 0}, {"atoms": "Ga2–O9", "group": "OH", "length_ang": 1.85, "bond_order": 0.65, "charge": -0.89, "hydrogen_bonds_accepted": 1}]}], "barrier": {"at_25_C_kJ_per_mol": {"ωB97M-V": 106.2, "PBE0-D3(BJ)": 106.3, "r²SCAN-D4": 101.5, "LC-ωPBE-D3(BJ)": 108.5, "ωB97M-V in C-PCM": 96.1}, "range_over_the_methods_kJ_per_mol": 12.4, "that_range_as_percent_of_ωB97M-V's_barrier": 12, "by_ωB97M-V_it_runs": "from the reactants' complex to saddle 1", "its_parts_by_ωB97M-V_kJ_per_mol": {"energy_in_a_vacuum": 110.8, "the_continuum": -3.6, "zero_point_energy": -3.6, "thermal_enthalpy": -3.1, "minus_T_times_entropy": 5.8}, "the_same_rise_by_the_structures'_B3LYP-D4_kJ_per_mol": 122.5}, "rates": [{"celsius": 25, "barrier_by_ωB97M-V_kJ_per_mol": 106.2, "log10_of_the_rate_per_second_with_1_mol_per_L_of_etchant": {"ωB97M-V": -5.8, "PBE0-D3(BJ)": -5.8, "r²SCAN-D4": -5.0, "LC-ωPBE-D3(BJ)": -6.2, "ωB97M-V in C-PCM": -4.0}}, {"celsius": 80, "barrier_by_ωB97M-V_kJ_per_mol": 107.0, "log10_of_the_rate_per_second_with_1_mol_per_L_of_etchant": {"ωB97M-V": -3.0, "PBE0-D3(BJ)": -3.0, "r²SCAN-D4": -2.3, "LC-ωPBE-D3(BJ)": -3.3, "ωB97M-V in C-PCM": -1.5}}], "another_path": {"mechanism": "hydrolysis, in which the metal's uptake of water isn't counted as a step of its own", "points": ["the reactants' complex", {"point": "saddle 3", "what": "Between the two ends of its descents, H16 moves from O7 to As5.", "unstable_mode_per_cm": "105i", "that_mode_mostly_changes": ["O7–H16"], "free_energy_at_25_C_kJ_per_mol": {"ωB97M-V": 58.7, "PBE0-D3(BJ)": 50.1, "r²SCAN-D4": 45.2, "LC-ωPBE-D3(BJ)": 43.5, "ωB97M-V in C-PCM": 62.2}, "energy_without_thermal_terms_by_ωB97M-V_kJ_per_mol": -2.1, "centre": "Ga2", "centre's_charge": 0.84, "centre's_neighbours": [{"atoms": "Ga2–As5", "group": "AsH₃, which leaves", "length_ang": 2.46, "bond_order": 0.74, "charge": 0.32}, {"atoms": "Ga2–O1", "group": "OH", "length_ang": 1.844, "bond_order": 0.66, "charge": -0.92, "hydrogen_bonds_accepted": 1, "angle_from_the_leaving_atom": 109}, {"atoms": "Ga2–Cl3", "group": "Cl", "length_ang": 2.24, "bond_order": 0.79, "charge": -0.45, "hydrogen_bonds_accepted": 0, "angle_from_the_leaving_atom": 109}, {"atoms": "Ga2–Cl4", "group": "Cl", "length_ang": 2.229, "bond_order": 0.81, "charge": -0.44, "hydrogen_bonds_accepted": 0, "angle_from_the_leaving_atom": 112}], "other_changing_bonds": [{"atoms": "O7–H16", "length_ang": 1.777, "bond_order": 0.1}]}, {"point": "intermediate 2", "what": "an intermediate with the bond whole, and no new group other than water on the metal", "molecules": "AsGaH₅O₂Cl₂⁻ + 3 H₂O", "free_energy_at_25_C_kJ_per_mol": {"ωB97M-V": -4.5, "PBE0-D3(BJ)": 3.2, "r²SCAN-D4": -6.7, "LC-ωPBE-D3(BJ)": -8.4, "ωB97M-V in C-PCM": -10.9}, "energy_without_thermal_terms_by_ωB97M-V_kJ_per_mol": -76.1, "centre": "Ga2", "centre's_charge": 0.92, "centre's_neighbours": [{"atoms": "Ga2–As5", "group": "AsH₃, which leaves", "length_ang": 2.517, "bond_order": 0.66, "charge": 0.4}, {"atoms": "Ga2–O1", "group": "OH", "length_ang": 1.872, "bond_order": 0.62, "charge": -0.89, "hydrogen_bonds_accepted": 1, "angle_from_the_leaving_atom": 118}, {"atoms": "Ga2–Cl3", "group": "Cl", "length_ang": 2.555, "bond_order": 0.45, "charge": -0.6, "hydrogen_bonds_accepted": 1, "angle_from_the_leaving_atom": 84}, {"atoms": "Ga2–Cl4", "group": "Cl", "length_ang": 2.389, "bond_order": 0.6, "charge": -0.57, "hydrogen_bonds_accepted": 0, "angle_from_the_leaving_atom": 93}, {"atoms": "Ga2–O6", "group": "OH", "length_ang": 1.87, "bond_order": 0.63, "charge": -0.88, "hydrogen_bonds_accepted": 1, "angle_from_the_leaving_atom": 118}]}, {"point": "saddle 4", "what": "Between the two ends of its descents, Ga2–As5 breaks.", "unstable_mode_per_cm": "52i", "that_mode_mostly_changes": ["Ga2–As5"], "free_energy_at_25_C_kJ_per_mol": {"ωB97M-V": 2.6, "PBE0-D3(BJ)": 10.0, "r²SCAN-D4": -0.6, "LC-ωPBE-D3(BJ)": 2.1, "ωB97M-V in C-PCM": -9.7}, "energy_without_thermal_terms_by_ωB97M-V_kJ_per_mol": -62.2, "centre": "Ga2", "centre's_charge": 0.93, "centre's_neighbours": [{"atoms": "Ga2–As5", "group": "AsH₃, which leaves", "length_ang": 2.715, "bond_order": 0.49, "charge": 0.32}, {"atoms": "Ga2–O1", "group": "OH", "length_ang": 1.872, "bond_order": 0.6, "charge": -0.9, "hydrogen_bonds_accepted": 1, "angle_from_the_leaving_atom": 95}, {"atoms": "Ga2–Cl3", "group": "Cl", "length_ang": 2.383, "bond_order": 0.61, "charge": -0.52, "hydrogen_bonds_accepted": 1, "angle_from_the_leaving_atom": 83}, {"atoms": "Ga2–Cl4", "group": "Cl", "length_ang": 2.326, "bond_order": 0.67, "charge": -0.51, "hydrogen_bonds_accepted": 0, "angle_from_the_leaving_atom": 83}, {"atoms": "Ga2–O6", "group": "OH", "length_ang": 1.896, "bond_order": 0.59, "charge": -0.89, "hydrogen_bonds_accepted": 1, "angle_from_the_leaving_atom": 156}]}, "the products' complex"], "barrier_at_25_C_kJ_per_mol": {"ωB97M-V": 120.0, "PBE0-D3(BJ)": 111.3, "r²SCAN-D4": 107.2, "LC-ωPBE-D3(BJ)": 103.3, "ωB97M-V in C-PCM": 140.8}}, "net_reaction": {"about": "That bond's reaction with the neutral reagent, between separate molecules in the continuum with no explicit water, each at 1 mol/L but for water, which is pure. Against eight measured equilibria, ωB97M-V's net reactions are 28 kJ/mol (109%) too favourable for the four in which HF replaces a borate's OH, and 6 (47%) off on average for the rest.", "smiles": "O + [OH2]->[Ga]([Cl])([Cl])[AsH2] >> [AsH3] + [OH][Ga](<-[OH2])([Cl])[Cl]", "free_energy_at_25_C_kJ_per_mol": {"ωB97M-V": 2.8, "PBE0-D3(BJ)": 12.9, "r²SCAN-D4": 1.2, "LC-ωPBE-D3(BJ)": 1.4, "CCSD(T)": 4.1, "ωB97M-V in C-PCM": 1.1}, "energy_without_thermal_terms_by_ωB97M-V_kJ_per_mol": 22.3}, "other_saddles_or_held_points": {"about": "These are the structures' own B3LYP-D4 energies, with no thermal terms, above the reactants' complex. None is on the paths above.", "list": [{"between": ["the products' complex", "a side reaction's product"], "is_a_saddle": true, "energy_kJ_per_mol": 77.9, "changing_bonds_ang": ["Ga–Cl 2.36", "Ga–As 2.75"]}, {"between": ["the reactants' complex", "the products' complex"], "is_a_saddle": true, "energy_kJ_per_mol": 140.2, "changing_bonds_ang": ["Ga–As 2.49", "Ga–O 1.99", "As–H 1.76", "O–H 1.53", "O–H 1.03", "O–H 1.27"]}]}, "starts_in_the_search": 27293, "series": ["GaCl₂(H₂O) bound to an element of group V, in which what changes is the group that leaves", "GaCl₂(H₂O)–AsH₂ with each etchant"], "structures_ang": {"the separate cluster": ["O -0.804 1.261 0.125", "Ga 0.120 -0.333 -0.781", "Cl -1.582 -0.985 -2.074", "Cl 1.599 0.726 -2.089", "As 0.951 -1.825 0.935", "H -1.007 2.040 -0.424", "H -0.329 1.594 0.908", "H -0.405 -1.832 1.637", "H 1.458 -0.647 1.764"], "the reactants' complex": ["O -1.379 0.670 2.325", "Ga 0.873 -1.019 -1.272", "Cl 2.561 -2.522 -1.497", "Cl 0.606 -0.158 -3.378", "As -1.222 -1.800 -0.310", "O 1.593 0.387 -0.241", "O -0.373 2.244 0.198", "O 1.213 -0.252 2.359", "O -1.818 1.778 -2.116", "H -1.887 0.011 1.825", "H -0.476 0.272 2.401", "H -1.388 -2.904 -1.352", "H -0.515 -2.729 0.675", "H 2.477 0.665 -0.525", "H 0.393 1.647 0.009", "H -0.822 1.799 0.950", "H 1.433 -0.038 1.413", "H 1.274 -1.218 2.415", "H -1.203 1.204 -2.606", "H -1.340 1.962 -1.271"], "saddle 1": ["O 0.684 -1.541 -1.336", "Ga -0.962 -1.189 -0.558", "Cl -2.234 -1.076 -2.432", "Cl -2.041 -2.633 0.747", "As 1.098 -1.106 1.957", "O 0.215 2.345 -1.024", "O -1.352 0.945 2.710", "O 1.510 0.645 -2.672", "O -1.353 0.605 0.089", "H 1.274 -1.573 -0.552", "H 1.127 0.618 -3.562", "H 2.559 -0.668 1.812", "H 1.480 -2.541 2.324", "H 0.731 1.781 -1.664", "H -2.117 0.523 3.132", "H -0.597 0.329 2.879", "H 0.872 2.689 -0.399", "H 1.213 -0.200 -2.233", "H -1.370 0.734 1.088", "H -0.737 1.314 -0.307"], "intermediate 1": ["O 0.166 0.988 -1.452", "Ga -1.579 0.521 -1.042", "Cl -2.562 -0.570 -2.695", "Cl -2.812 2.220 -0.366", "As -1.290 0.681 3.239", "O -1.409 -0.719 0.405", "O 1.613 0.728 0.906", "O 1.348 -1.290 -2.416", "O 0.920 -1.922 0.253", "H 0.226 1.787 -1.997", "H 0.986 -0.403 -2.171", "H -0.435 1.897 2.863", "H -0.086 -0.049 3.846", "H -0.556 -1.268 0.332", "H 1.151 0.927 0.057", "H 0.914 0.839 1.578", "H 2.286 -1.138 -2.607", "H -1.352 -0.251 1.365", "H 1.349 -1.111 0.612", "H 1.123 -1.867 -0.711"], "saddle 2": ["O 1.008 1.203 -1.042", "Ga 1.258 -0.613 -1.323", "Cl 3.233 -1.287 -0.589", "Cl 0.965 -1.151 -3.453", "As 0.368 -1.190 2.740", "O -2.484 -0.614 -0.776", "O 1.404 1.957 1.598", "O -0.038 -1.527 -0.295", "O -1.592 1.943 -0.965", "H -1.714 2.418 -0.129", "H 1.555 1.749 -1.627", "H 1.139 -2.484 3.009", "H -0.954 -1.776 3.239", "H -2.825 -0.880 -1.644", "H 1.164 1.155 2.098", "H 1.278 1.693 0.657", "H 0.092 -1.434 0.858", "H -0.979 -1.232 -0.495", "H -0.623 1.722 -0.995", "H -2.254 0.348 -0.867"], "the products' complex": ["O 0.067 -0.507 -0.213", "Ga -1.133 0.886 0.033", "Cl -1.336 1.360 2.208", "Cl -3.149 0.347 -0.761", "As -1.938 -2.964 1.246", "O 2.455 0.191 0.897", "O 1.506 -0.209 -2.558", "O 2.310 2.179 -1.119", "O -0.412 2.315 -0.895", "H 0.941 -0.441 -1.786", "H -0.300 -1.346 0.122", "H -3.124 -3.501 0.456", "H -1.836 -4.203 2.128", "H 2.278 0.535 1.784", "H -2.815 -2.209 2.236", "H 1.911 0.633 -2.265", "H 1.574 -0.118 0.562", "H 2.504 1.574 -0.370", "H -0.836 3.156 -0.668", "H 1.334 2.325 -1.038"], "saddle 3": ["O -0.642 1.363 -1.605", "Ga -1.274 2.132 -0.053", "Cl -0.423 4.181 0.254", "Cl -3.488 2.300 -0.249", "As -0.632 0.707 1.847", "O -1.728 -1.207 -1.525", "O 1.835 -1.090 0.642", "O -0.093 -2.721 0.158", "O 2.024 0.738 -1.166", "H 2.455 0.346 -1.939", "H 0.319 1.151 -1.501", "H -1.730 -0.222 2.267", "H -0.349 1.480 3.100", "H -1.330 -0.306 -1.566", "H 2.599 -1.354 1.174", "H 0.602 -0.160 1.519", "H 0.253 -3.480 -0.335", "H 0.723 -2.135 0.362", "H 2.015 0.000 -0.456", "H -1.136 -1.724 -0.930"], "intermediate 2": ["O -0.897 0.127 1.478", "Ga -0.829 0.434 -0.367", "Cl 0.866 2.300 0.051", "Cl -2.491 -1.211 -0.853", "As -2.225 2.301 -1.315", "O 0.437 -0.362 -1.489", "O 1.213 -2.758 -0.549", "O 3.040 0.364 1.468", "O 1.160 -1.619 2.002", "H 0.905 -1.895 -0.944", "H -1.672 -0.429 1.656", "H -2.526 3.413 -0.353", "H -1.588 3.042 -2.453", "H 1.224 0.205 -1.508", "H 0.403 -0.994 1.869", "H 0.493 -3.384 -0.721", "H -3.584 1.975 -1.864", "H 2.444 1.005 1.033", "H 2.438 -0.384 1.698", "H 1.188 -2.128 1.160"], "saddle 4": ["O -0.754 1.013 0.436", "Ga -0.409 -0.827 0.450", "Cl 1.542 -1.003 1.807", "Cl -2.265 -1.903 -0.450", "As -1.664 -1.306 2.809", "O 0.622 -1.256 -1.083", "O 2.960 1.343 -0.130", "O 0.685 2.303 -1.435", "O 0.281 0.216 -3.279", "H 0.568 1.692 -2.197", "H -1.695 1.204 0.563", "H -3.147 -1.038 2.921", "H -1.654 -2.732 3.305", "H -0.650 0.159 -3.543", "H 2.583 0.676 0.472", "H 2.180 1.697 -0.619", "H -1.198 -0.620 4.072", "H 0.092 1.906 -0.743", "H 1.564 -1.147 -0.881", "H 0.360 -0.377 -2.475"]}, "run_times": ["search by a learned potential (OrbMol-v2) plus a model of solvation, 7 runs (11 to 20 atoms): 147 to 1,540 s each on 16 vCPUs (AMD EPYC, Intel Xeon).", "convergence of saddles, with the descents to their ends, by B3LYP-D4 in C-PCM water, in PySCF, 12 runs (20 atoms): 522 to 1,824 s each on 8 vCPUs (AMD EPYC, Intel Xeon).", "relaxation of the lowest candidates by B3LYP-D4 in C-PCM water, in PySCF, 7 runs (20 atoms): 42 to 501 s each on 8 vCPUs (AMD EPYC).", "vibrations by B3LYP-D4 in C-PCM water, in PySCF, 8 runs (20 atoms): 536 to 647 s each on 16 vCPUs (AMD EPYC, Intel Xeon).", "def2-TZVPD single points in PySCF, in four functionals in SMD water, and in ωB97M-V also in C-PCM and a vacuum, 16 runs (3 to 20 atoms): 18 to 1,096 s each on 4 vCPUs (AMD EPYC, Intel Xeon).", "search by a learned potential (OrbMol-v2) plus a model of solvation, 4 runs (3 to 9 atoms): 10 to 216 s each on 4 vCPUs (AMD EPYC).", "relaxation of the lowest candidates by B3LYP-D4 in C-PCM water, in PySCF, 5 runs (3 to 11 atoms): 17 to 179 s each on 4 vCPUs (AMD EPYC).", "vibrations by B3LYP-D4 in C-PCM water, in PySCF, 5 runs (3 to 11 atoms): 7 to 250 s each on 4 vCPUs (AMD EPYC)."]}